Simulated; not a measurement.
{"formula": "SrSbS2F", "space_group": "P-1", "property": "point defect", "of": {"defect": "La on Sr's site", "site": ["Sr", "2i", 0.2682, 0.0162, 0.8939]}, "method": {"name": "r²SCAN+rVV10 supercell at one k-point, searched from several starting structures in PBEsol, corrected for its size, and set against HSE06's band edges", "program": "VASP 6.6.1, with our DFT code for the band edges and the permittivity, and pydefect 0.10.1 for the correction"}, "notes": ["Charges from +1 to −1 were calculated, in a supercell of 80 atoms whose images lie 11.7 Å apart. There, at one mean-value k-point, away from Γ, VASP relaxed eleven defect structures with PBEsol, and then, with r²SCAN+rVV10, the best at each charge that the defect held. A relaxation stops, often at its first step in the second functional, once it is predicted to gain under 4 meV more in the first or 8 meV in the second, and that gain is counted. One that runs out of steps may have up to 50 meV left. The size correction (after Kumagai and Oba) uses a static permittivity of 10.0 to 14.3 by axis. Of two sites it is on the one that is lowest at a charge of +1, by 0.01 eV in PBEsol. Its other charges were started only there, and on another site its levels may differ.", "Where La has a partly filled d or f shell, its levels are less sure, since r²SCAN misplaces such a shell.", "This La has its usual valence at a charge of +1, so at −1 the last electrons may be trapped on the host's atoms beside it. Only the nearest neighbours are listed, so longer bonds may be left out.", "The remaining notes are on the crystal's structure and ground state.", "The gap in r²SCAN+rVV10 is typically 20 to 30% too narrow, by our tests."], "caution": "Some of these results are doubtful; see the notes after them.", "structure": {"cell": {"a": 5.785, "b": 5.857, "c": 13.34, "alpha": 85.58, "beta": 86.12, "gamma": 89.84}, "sites": [["Sr", "2i", 0.2318, 0.4792, 0.106], ["Sr", "2i", 0.2682, 0.0162, 0.8939], ["Sb", "2i", 0.2295, 0.9635, 0.3688], ["Sb", "2i", 0.2735, 0.5975, 0.6318], ["S", "2i", 0.1599, 0.3813, 0.3772], ["S", "2i", 0.2186, 0.9615, 0.1909], ["S", "2i", 0.2809, 0.5278, 0.8093], ["S", "2i", 0.335, 0.0203, 0.6291], ["F", "2i", 0.0001, 0.2489, 0.9993], ["F", "2i", 0.5, 0.2516, 0.9992]], "relaxed_in": "r²SCAN+rVV10", "starting_structure": "a calculated one from the Open Quantum Materials Database"}, "values": {"host_band_gap_eV": 2.06, "stable_charges": [1], "further_charges_may_be_stable": true, "transition_levels": [], "formation_energy_with_fermi_level_at_valence_band_top_eV": {"+1": -1.85}, "formation_energy_with_fermi_level_in_mid_gap_eV": -0.82, "growth_for_these_energies": {"favours_the_defect": "most", "chemical_potentials_from_elements_at_0_K_eV": {"La": -5.67, "Sr": -4.64}, "in_equilibrium_with": ["elemental Sb", "solid Sb₂S₃ from the Materials Project", "solid LaSF from the Materials Project"]}}, "ground_state": {"method": "r²SCAN+rVV10", "program": "our DFT code", "energy_above_hull_meV_per_atom": 0, "magnetic_order": "none"}, "notes_on_the_results": {"notes": ["Aligned by the mean electrostatic potential, HSE06's valence-band top lies 0.31 eV below r²SCAN+rVV10's, and its conduction-band bottom 0.16 eV above r²SCAN+rVV10's, whose gap is 1.59 eV with the supercell's settings. These values leave out spin–orbit coupling, which hardly changes the ground state's gap. Unless it is said below, a deep level stays put while those edges move, so its depth changes by that edge's shift.", "At a charge of +1, it has 4 F at 2.43 Å and 5 S at 3.05 to 3.33 Å, where Sr had 4 F at 2.49 Å and 5 S at 3.10 to 3.53 Å. At a charge of −1, it has 4 F at 2.46 to 2.49 Å and 5 S at 2.98 to 3.23 Å, where Sr had 4 F at 2.49 Å and 4 S at 3.10 to 3.15 Å, and one S atom has moved 0.8 Å towards the defect's site.", "At a charge of −1, but for the move of the conduction-band bottom to HSE06's, electrons are bound hardly more deeply than in the perfect crystal, if at all, and may lie on the host. So that charge isn't counted. Whether a charge more negative than +1 is stable isn't known, since that turns on an energy that this method can't give.", "These numbers aren't settled, and are only for information. With the Fermi level at the valence-band top, the formation energy came out at 1.99 eV at a charge of −1. Counted from the valence-band top, the runs put the level (+1/−1) at 1.92 eV.", "F₂ is taken as no richer than at 1000 K and 1 bar, and all else is at 0 K. With the Fermi level less than 1.85 eV above the valence-band top its energy is below zero, so it would form until it had pushed the Fermi level back."], "on_the_method": {"known_error": "Twenty donors' levels were 0.15 eV from measured ones on average, but the seven deeper than 0.1 eV were 0.4 off and the worst 1.4; formation energies were 0.5 eV off for Schottky and Frenkel pairs, nearly all in halides, and a like calculation of neutral oxygen vacancies was 0.8 eV off."}}, "run_times": {"this_property": ["Our DFT code, r²SCAN single point (20 atoms, 24 k-points): 19 s on 4 vCPUs (AMD EPYC).", "Our DFT code, r²SCAN single point (20 atoms, 100 k-points): 16 s on 16 vCPUs (AMD EPYC).", "Our DFT code, r²SCAN single point with band energies, 3 runs (20 atoms, 24 k-points): from 8 s (bands at 15 k-points) to 13 s (bands at 70 k-points) on 16 vCPUs (AMD EPYC), summing to 33 s.", "Our DFT code, HSE06 single point with band energies (20 atoms, 24 k-points, bands at 3 k-points): 2.0 min on 32 vCPUs (Intel Xeon).", "Our DFT code, r²SCAN single point with band energies (20 atoms, 50 k-points, bands at 4 k-points): 13 s on 16 vCPUs (Intel Xeon).", "Our DFT code, r²SCAN DFPT Γ-point phonons, permittivity and Born charges with their ground state (20 atoms, 36 k-points, further k-points of its own for the field's response): 4.0 min on 16 vCPUs (Intel Xeon).", "pydefect, finite-size charge corrections, 11 runs: 2 to 3 s each on 4 vCPUs, summing to 24 s.", "Its runs, timed or not, include those on the perfect crystal, and any on an element, but not those behind its hull of competing phases."]}}